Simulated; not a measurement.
{"material": "amorphous SiO₂/largely crystalline HfO₂ with an oxide layer of 50% V and 50% W", "family": "dipole layers between amorphous silica and largely crystalline hafnia", "design": {"dopant": "V", "codopant": "W", "share": 50}, "added_cations_1e14_per_cm2": {"V": 3.63, "W": 3.63}, "method": "Learned potentials made this structure. NEP89 quenched the two films, and PET-MAD relaxed them, and then, with every mass set to 25 u, melted the middle of the stack at 5000 K, held it at 3200 K for 4.5 ps, cooled it to 1400 K in 9 ps and then to 100 K, and relaxed it. r²SCAN at 500 eV (PAW, Γ point, dipole correction) then relaxed it for up to 12 steps, towards 0.12 eV/Å. Atoms tagged 0 stayed where the potentials put them, and those tagged 2 moved as one body. The undoped stacks' and crystalline oxides' values were calculated beforehand in the DFT code, with the same PAW files. A threshold shift is the vacuum step of a blank, which is the same stack with a layer of HfO₂, less this stack's. Each film's order is measured by the strongest Bragg peak of its outermost 12 cations, which is 1 in a perfect crystal. With only that many atoms, even a glass has a sizeable peak by chance. They are mostly atoms that are held during the melt, so either film can be less ordered nearer the layer. A cell counts only if a chain of bonds to oxygen joins the silica to the hafnia. By our own rule, a bond is within 1.25 times the sum of two covalent radii, or 3.1 Å for Ag, Cd, Hg, Tl, Pb, Bi and Po. This test wasn't applied to the blank's cells, or to those of the check against measurements.", "check_against_measurements": "This method missed its check: for six elements, differences between mean shifts were 0.32 V off, where 0.25 was allowed and predicting no change gives 0.44. That supports a large change's direction, and not its size. The other quantities are unchecked. No measured shift was compared for V. No measured shift was compared for W.", "limits": "There is no silicon channel, gate metal or fixed charge, and the layer was put at the interface by hand. The potentials have no explicit long-range electrostatics. PET-MAD's energies favour large dipoles more than r²SCAN's do, so it probably exaggerates differences between layers. The slab's free faces can set its gap. The melt's height is fixed by an assumed volume for each oxide, which the added thickness mostly repeats.", "zero_of_the_shifts": "The blank only adds HfO₂ to HfO₂, which should shift nothing, yet its vacuum step lies 0.26 ± 0.05 V from that of the stack with no layer, for an unknown cause. So the zero of these shifts is unsure by about that much, and those from the blank were mostly more negative than the measured ones. This layer's mean shift is negative from the blank and positive from the stack with no layer, so the calculation doesn't show which way it moves a threshold.", "threshold_shift_of_all_cells_V": {"mean": -0.227, "standard_error": 0.069, "cells": 107, "mean_from_the_stack_with_no_layer": 0.031}, "r2SCAN": {"vacuum_step_hafnia_less_silica_eV": -1.946, "slab_gap_eV": 2.525, "highest_filled_state_shares": {"O": 0.96, "Si": 0.02, "Hf": 0.0, "W": 0.0, "V": 0.01}, "lowest_empty_state_shares": {"O": 0.27, "Si": 0.0, "Hf": 0.04, "W": 0.01, "V": 0.69}, "threshold_shift_V": 0.577, "largest_force_left_eV_per_angstrom": 0.068, "dopants": {"V": {"effective_coordination_number": 3.74, "oxygen_bond_angstrom": 1.723, "share_of_its_oxygens_on_Si": 0.12, "share_of_its_oxygens_on_Hf": 0.5}, "W": {"effective_coordination_number": 4.45, "oxygen_bond_angstrom": 1.818, "share_of_its_oxygens_on_Si": 0.32, "share_of_its_oxygens_on_Hf": 0.42}}, "strongest_Bragg_peak_of_the_outermost": {"Hf": 1.0, "Si": 0.49}, "fewest_bonds_to_cut_to_part_the_films": 6, "Si_O_Si_bridges": 43, "oxygens_on_one_Si": 10, "O_O_bonds": 0}, "structure_from_the_learned_potentials": {"cell_angstrom": [10.5, 10.5, 30.0], "elements": "O O Si O O O O Si Si O O Si O O O Si O O Si Si Si O O Si O O O Si O O Si Si O O O O O Si Si O O O Si Si O O Si O O Si O O O O O O O O O Si O Si Si O O O O Si Si O O Si Hf O O O Hf Hf O O O Hf O Hf O Hf Hf O O Hf Hf O O O O Hf O O O O Hf Hf O Hf Hf O O O O O O O O O Hf Hf Hf Hf O O O O O Hf O O Hf O O O O Hf O O O Hf Hf O O O Hf O O O O W O O O V O W V W O O O O O O O O O W O O O V O O O O O V", "tags": "100010111010110001101101111100110011101101010001000101011110010100001000112212121111212222222122211212122112112211121222122111111112122211221221111111111111111111111111111111", "positions_angstrom": [[0.622, 1.91, 12.484], [0.514, 7.755, 7.902], [7.578, 5.099, 5.94], [5.448, 2.96, 7.294], [6.57, 1.795, 12.761], [6.96, 9.418, 5.723], [9.211, 8.47, 14.006], [7.404, 2.536, 11.574], [3.008, 0.31, 9.492], [1.35, 4.02, 5.356], [2.246, 8.147, 14.692], [0.034, 3.964, 6.34], [1.737, 0.637, 10.484], [5.9, 8.399, 11.046], [3.249, 5.728, 5.586], [6.077, 6.374, 8.194], [7.47, 6.648, 5.366], [9.71, 6.186, 9.477], [1.044, 0.465, 11.945], [3.808, 7.034, 6.35], [3.048, 5.01, 12.801], [1.872, 4.025, 12.244], [5.039, 7.69, 5.521], [9.084, 9.891, 13.19], [10.013, 5.394, 11.982], [7.574, 1.58, 10.271], [7.69, 7.797, 16.682], [5.358, 4.691, 10.62], [6.71, 7.757, 7.627], [0.316, 5.029, 7.532], [7.921, 0.471, 9.158], [4.387, 8.9, 11.277], [4.504, 6.445, 7.724], [2.979, 3.756, 7.427], [7.648, 9.74, 12.462], [4.198, 10.299, 10.479], [6.653, 3.874, 11.094], [4.164, 3.02, 8.251], [9.738, 6.679, 11.019], [7.978, 7.147, 19.183], [4.05, 3.232, 5.103], [1.842, 6.08, 9.548], [5.555, 2.891, 5.688], [2.992, 9.365, 13.926], [9.461, 0.794, 8.534], [3.743, 1.508, 8.66], [9.966, 0.881, 7.004], [7.99, 9.513, 9.84], [0.534, 10.145, 6.692], [2.902, 4.169, 5.836], [2.411, 9.718, 8.431], [5.946, 5.975, 9.769], [6.595, 4.036, 5.176], [4.452, 4.947, 11.95], [0.008, 2.388, 6.728], [10.14, 10.125, 11.987], [8.366, 7.436, 11.388], [2.428, 6.432, 12.338], [3.273, 7.984, 10.533], [0.559, 6.25, 8.542], [9.084, 4.483, 5.774], [7.459, 8.762, 11.167], [1.488, 8.949, 7.346], [4.455, 3.822, 9.606], [8.576, 0.774, 6.194], [6.12, 1.372, 5.513], [6.996, 5.216, 7.475], [7.029, 0.372, 6.449], [2.038, 7.024, 10.895], [2.605, 8.134, 6.46], [6.599, 0.377, 8.073], [6.583, 7.89, 6.003], [1.47, 2.355, 18.643], [5.752, 8.523, 19.854], [6.638, 5.639, 24.889], [1.719, 0.391, 23.083], [4.219, 3.993, 20.769], [2.83, 9.138, 23.365], [0.099, 1.567, 17.285], [9.496, 3.89, 22.884], [3.725, 0.775, 18.74], [1.732, 5.679, 19.237], [2.928, 3.921, 19.26], [9.816, 3.937, 20.728], [4.196, 2.141, 24.853], [1.877, 8.988, 19.299], [0.243, 0.388, 24.47], [4.249, 0.392, 22.889], [9.444, 2.141, 24.844], [2.833, 2.141, 23.374], [8.08, 5.638, 23.361], [9.443, 5.644, 24.84], [6.639, 9.134, 24.889], [3.35, 2.143, 21.237], [1.387, 2.139, 24.897], [5.494, 0.386, 24.474], [4.246, 3.888, 22.889], [8.443, 9.165, 21.286], [0.368, 8.898, 20.733], [6.965, 3.887, 23.082], [4.409, 7.336, 20.791], [5.493, 7.386, 24.467], [0.722, 7.505, 18.506], [5.494, 3.887, 24.475], [8.082, 2.138, 23.366], [8.271, 5.545, 21.158], [3.012, 5.639, 21.241], [1.716, 3.889, 23.083], [6.152, 0.796, 20.494], [5.524, 5.703, 20.648], [9.493, 7.388, 22.878], [6.966, 0.388, 23.079], [0.44, 4.06, 18.891], [8.387, 3.588, 19.336], [1.42, 7.757, 16.436], [0.241, 3.889, 24.472], [4.295, 0.027, 16.887], [2.83, 5.641, 23.367], [1.385, 5.642, 24.891], [9.497, 0.393, 22.882], [2.275, 2.997, 16.794], [4.244, 7.386, 22.883], [6.638, 2.135, 24.893], [4.224, 0.481, 20.652], [5.995, 3.393, 20.025], [0.384, 2.238, 20.728], [10.01, 0.311, 20.803], [8.341, 2.194, 21.33], [0.284, 5.837, 20.68], [4.48, 4.38, 16.743], [3.219, 9.235, 21.071], [0.241, 7.388, 24.464], [8.181, 10.422, 16.954], [1.712, 7.389, 23.072], [4.196, 9.137, 24.839], [8.08, 9.138, 23.359], [7.058, 5.189, 19.374], [8.684, 0.659, 19.344], [6.964, 7.388, 23.072], [1.388, 9.136, 24.889], [9.364, 7.459, 20.72], [9.445, 9.14, 24.834], [4.194, 5.642, 24.844], [10.256, 6.622, 15.904], [3.105, 4.902, 14.421], [9.597, 0.492, 16.216], [1.98, 10.236, 13.018], [9.266, 0.533, 14.333], [8.366, 2.428, 16.049], [5.532, 2.192, 14.179], [10.451, 3.898, 14.318], [0.047, 3.683, 12.648], [6.905, 3.042, 16.445], [8.692, 7.253, 15.311], [5.61, 9.179, 17.34], [5.554, 1.44, 15.838], [5.727, 6.537, 18.146], [4.049, 2.464, 13.685], [6.241, 3.625, 14.827], [3.11, 7.278, 19.34], [1.145, 0.376, 19.393], [6.695, 1.943, 17.993], [2.613, 9.187, 17.378], [7.358, 1.882, 19.66], [7.866, 5.995, 14.529], [8.851, 3.003, 12.118], [0.077, 9.47, 16.254], [2.997, 4.454, 16.188], [3.65, 10.287, 15.063], [4.152, 8.911, 12.873], [7.126, 4.441, 17.371], [0.552, 7.666, 11.127], [2.194, 5.858, 17.06], [6.476, 7.972, 18.298]]}, "structure_after_r2SCAN": {"cell_angstrom": [10.5, 10.5, 30.0], "elements": "O O Si O O O O Si Si O O Si O O O Si O O Si Si Si O O Si O O O Si O O Si Si O O O O O Si Si O O O Si Si O O Si O O Si O O O O O O O O O Si O Si Si O O O O Si Si O O Si Hf O O O Hf Hf O O O Hf O Hf O Hf Hf O O Hf Hf O O O O Hf O O O O Hf Hf O Hf Hf O O O O O O O O O Hf Hf Hf Hf O O O O O Hf O O Hf O O O O Hf O O O Hf Hf O O O Hf O O O O W O O O V O W V W O O O O O O O O O W O O O V O O O O O V", "tags": "100010111010110001101101111100110011101101010001000101011110010100001000112212121111212222222122211212122112112211121222122111111112122211221221111111111111111111111111111111", "positions_angstrom": [[0.818, 1.985, 12.57], [0.514, 7.755, 7.902], [7.578, 5.099, 5.94], [5.448, 2.96, 7.294], [6.827, 1.861, 12.748], [6.96, 9.418, 5.723], [9.615, 8.564, 13.768], [7.57, 2.599, 11.497], [3.021, 0.32, 9.462], [1.35, 4.02, 5.356], [2.461, 8.313, 14.621], [0.034, 3.964, 6.34], [1.78, 0.78, 10.415], [5.991, 8.412, 10.923], [3.249, 5.728, 5.586], [6.077, 6.374, 8.194], [7.47, 6.648, 5.366], [9.725, 6.177, 9.482], [1.144, 0.577, 11.884], [3.808, 7.034, 6.35], [3.17, 5.15, 12.716], [2.022, 4.107, 12.226], [5.039, 7.69, 5.521], [9.213, 9.989, 13.056], [10.171, 5.474, 11.978], [7.608, 1.599, 10.23], [8.028, 8.105, 16.307], [5.442, 4.705, 10.58], [6.71, 7.757, 7.627], [0.316, 5.029, 7.532], [7.936, 0.472, 9.135], [4.475, 8.879, 11.151], [4.504, 6.445, 7.724], [2.979, 3.756, 7.427], [7.744, 9.721, 12.436], [4.21, 10.301, 10.438], [6.739, 3.908, 11.083], [4.164, 3.02, 8.251], [9.819, 6.723, 10.998], [8.543, 7.645, 18.855], [4.05, 3.232, 5.103], [1.86, 6.073, 9.519], [5.555, 2.891, 5.688], [3.187, 9.477, 13.771], [9.461, 0.794, 8.534], [3.743, 1.508, 8.66], [9.966, 0.881, 7.004], [8.069, 9.519, 9.813], [0.534, 10.145, 6.692], [2.902, 4.169, 5.836], [2.411, 9.718, 8.431], [6.006, 5.997, 9.76], [6.595, 4.036, 5.176], [4.556, 5.086, 11.88], [0.008, 2.388, 6.728], [10.201, 10.324, 11.832], [8.432, 7.438, 11.379], [2.468, 6.533, 12.27], [3.379, 7.949, 10.402], [0.559, 6.25, 8.542], [9.084, 4.483, 5.774], [7.537, 8.761, 11.126], [1.488, 8.949, 7.346], [4.516, 3.819, 9.601], [8.576, 0.774, 6.194], [6.12, 1.372, 5.513], [6.996, 5.216, 7.475], [7.029, 0.372, 6.449], [2.093, 7.076, 10.807], [2.605, 8.134, 6.46], [6.599, 0.377, 8.073], [6.583, 7.89, 6.003], [1.731, 2.853, 18.32], [6.314, 9.045, 19.545], [7.319, 6.14, 24.615], [2.4, 0.892, 22.809], [4.802, 4.454, 20.489], [3.511, 9.639, 23.091], [0.386, 1.982, 16.96], [10.177, 4.39, 22.61], [4.222, 0.758, 18.59], [2.323, 6.144, 19.12], [3.402, 4.363, 19.058], [10.357, 4.445, 20.468], [4.877, 2.642, 24.579], [2.504, 9.574, 19.122], [0.925, 0.888, 24.196], [4.93, 0.892, 22.615], [10.126, 2.641, 24.57], [3.514, 2.641, 23.1], [8.761, 6.139, 23.087], [10.124, 6.144, 24.566], [7.32, 9.635, 24.615], [4.032, 2.59, 20.96], [2.068, 2.64, 24.623], [6.176, 0.886, 24.2], [4.928, 4.389, 22.616], [9.119, 9.646, 20.961], [1.067, 9.468, 20.604], [7.646, 4.387, 22.808], [5.012, 7.825, 20.498], [6.174, 7.886, 24.193], [1.11, 8.004, 18.531], [6.175, 4.388, 24.201], [8.763, 2.638, 23.093], [8.892, 6.061, 20.836], [3.644, 6.134, 20.969], [2.397, 4.39, 22.81], [6.806, 1.286, 20.278], [6.128, 6.191, 20.402], [10.175, 7.888, 22.604], [7.647, 0.888, 22.806], [0.893, 4.639, 18.63], [8.936, 4.075, 19.023], [1.66, 8.103, 16.373], [0.922, 4.389, 24.198], [4.606, 0.252, 16.602], [3.511, 6.141, 23.093], [2.067, 6.142, 24.617], [10.179, 0.893, 22.608], [2.718, 3.366, 16.608], [4.925, 7.887, 22.609], [7.32, 2.636, 24.619], [4.91, 0.901, 20.441], [6.57, 3.899, 19.762], [0.953, 2.751, 20.408], [10.581, 0.788, 20.537], [8.94, 2.728, 21.058], [0.916, 6.278, 20.575], [4.917, 4.789, 16.531], [3.852, 9.694, 20.887], [0.922, 7.889, 24.19], [8.497, 10.714, 16.926], [2.394, 7.89, 22.798], [4.877, 9.637, 24.566], [8.761, 9.638, 23.085], [7.631, 5.701, 19.107], [9.27, 1.212, 19.064], [7.645, 7.889, 22.798], [2.069, 9.636, 24.615], [10.095, 7.964, 20.326], [10.126, 9.64, 24.561], [4.875, 6.142, 24.571], [10.578, 6.834, 15.882], [3.32, 5.162, 14.334], [9.827, 0.796, 16.043], [2.094, 10.24, 12.86], [9.329, 0.618, 14.213], [8.62, 2.681, 15.746], [5.756, 2.44, 14.051], [10.557, 3.997, 14.278], [0.202, 3.758, 12.616], [7.244, 3.445, 16.204], [9.074, 7.373, 15.079], [5.986, 9.459, 16.981], [5.764, 1.766, 15.719], [6.241, 6.96, 17.938], [4.298, 2.73, 13.495], [6.503, 3.91, 14.59], [3.644, 7.79, 19.093], [1.585, 0.868, 19.037], [7.12, 2.397, 17.774], [2.923, 9.542, 17.112], [7.934, 2.398, 19.378], [8.291, 6.052, 14.355], [9.058, 3.058, 11.935], [0.349, 9.802, 16.098], [3.395, 4.871, 16.082], [3.948, 10.477, 14.773], [4.283, 8.877, 12.746], [7.594, 4.857, 17.058], [0.614, 7.747, 11.023], [2.62, 6.285, 16.953], [6.984, 8.413, 17.978]]}, "notes_on_the_results": {"note": "This is one small cell. Its step scatters from cell to cell by 0.6 to 1.2 V, depending on the layer, so only the mean of many is a prediction. A state's shares are as the DFT code divides it among the atoms, and another division would give other shares. In 26 of the 107 cells in the mean, cutting 3 bonds or fewer would part the two films. The other 81 have a mean shift of −0.27 ± 0.08 V."}, "run_times": ["melt and quench of 2 cells with the learned potential PET-MAD, 64 runs (174 atoms): 2,150 to 5,982 s each on 4 vCPUs (AMD EPYC, Intel Xeon).", "r²SCAN relaxation, 128 runs (174 atoms): 134 to 1,128 s each on 16 vCPUs (AMD EPYC, Intel Xeon).", "HSE06 single point (174 atoms): 727 s on 16 vCPUs (AMD EPYC)."]}